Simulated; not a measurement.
{"formula": "C7H16F3NO3S", "space_group": "P-1", "property": "spin–orbit splittings at the band edges", "method": {"name": "r²SCAN with spin–orbit coupling", "program": "dft", "known_error": "In our tests on 11 semiconductors with no atom heavier than tellurium, r²SCAN's split-off energies were typically 5% under the measured ones (in Carrier and Wei, arXiv:cond-mat/0403409), while its gaps are usually too narrow, and its spin splittings have had only one test against measurement (Sakano et al., arXiv:1205.3005)."}, "notes": ["The bands, and so the gap, were made self-consistent with spin–orbit coupling, with no atom moved.", "The crystal has an inversion, which with time reversal keeps every level twofold, so no band's spins are split.", "Coordinates of k are in the reciprocal axes of the conventional cell.", "The remaining notes are on the crystal's structure and ground state.", "In a crystal of molecules, the gap in r²SCAN+rVV10 was typically 35 to 45% narrower than by G₀W₀ in our tests."], "structure": {"cell": {"a": 7.663, "b": 8.558, "c": 8.741, "alpha": 89.52, "beta": 93.59, "gamma": 90.39}, "sites": [["C", "2i", 0.1142, 0.2513, 0.2335], ["C", "2i", 0.218, 0.3997, 0.7462], ["C", "2i", 0.2189, 0.7899, 0.3855], ["C", "2i", 0.2534, 0.7483, 0.1029], ["C", "2i", 0.2842, 0.1212, 0.8306], ["C", "2i", 0.3377, 0.8066, 0.2534], ["C", "2i", 0.355, 0.2855, 0.8111], ["H", "2i", 0.1111, 0.4053, 0.8225], ["H", "2i", 0.1013, 0.8591, 0.3617], ["H", "2i", 0.1315, 0.8113, 0.0787], ["H", "2i", 0.1755, 0.1242, 0.905], ["H", "2i", 0.1644, 0.3626, 0.6334], ["H", "2i", 0.1803, 0.6679, 0.4008], ["H", "2i", 0.2366, 0.0734, 0.7199], ["H", "2i", 0.222, 0.6238, 0.1103], ["H", "2i", 0.2729, 0.517, 0.7351], ["H", "2i", 0.2835, 0.8324, 0.4921], ["H", "2i", 0.335, 0.7679, 0.0067], ["H", "2i", 0.3821, 0.0421, 0.8828], ["H", "2i", 0.379, 0.928, 0.2426], ["H", "2i", 0.4125, 0.328, 0.9203], ["H", "2i", 0.4465, 0.2387, 0.5996], ["H", "2i", 0.4644, 0.6019, 0.3202], ["O", "2i", 0.3507, 0.1428, 0.4311], ["O", "2i", 0.367, 0.4176, 0.3609], ["O", "2i", 0.4407, 0.2173, 0.1761], ["N", "2i", 0.499, 0.2842, 0.7019], ["S", "2i", 0.345, 0.2577, 0.3071], ["F", "2i", 0.0073, 0.2886, 0.3422], ["F", "2i", 0.0702, 0.1082, 0.1824], ["F", "2i", 0.0873, 0.3524, 0.1162]], "relaxed_in": "r²SCAN+rVV10", "starting_structure": "a measured one from the Crystallography Open Database"}, "values": {"r²SCAN_gap_without_the_coupling_eV": 6.74, "r²SCAN_gap_with_the_coupling_eV": 6.74, "valence_top_at": "zone-boundary point k = (0, 0, 0.5)", "conduction_bottom_at": "Γ", "valence_spin_splitting_meV": 0, "valence_spin_splitting_coefficient_α_eV_Å": 0, "conduction_spin_splitting_meV": 0, "conduction_spin_splitting_coefficient_α_eV_Å": 0}, "ground_state": {"method": "r²SCAN+rVV10", "program": "dft", "energy_above_hull_meV_per_atom": 180, "magnetic_order": "none"}, "notes_on_the_results": {"notes": ["Without the coupling, neither edge is a threefold level that lies clear of the other bands, so no split-off energy is given.", "The remaining notes are on the crystal's structure and ground state.", "Its volume ends 8% smaller than in the measured structure from which it began. The calculation leaves out thermal and zero-point expansion."]}, "run_times": {"this_property": ["r²SCAN single point, 2 runs (62 atoms): 13 s (16 k-points) and 18 s (72 k-points) on 16 vCPUs.", "r²SCAN single point with band energies, 2 runs (62 atoms, 16 k-points): 24 s (bands at 77 k-points) and 25 s (bands at 29 k-points) on 16 vCPUs.", "r²SCAN+SOC single point with band energies (62 atoms, 16 k-points, with a search for the band edges over many further k-points): 23 s on 16 vCPUs (AMD EPYC).", "Together these used 27 vCPU-minutes."]}}